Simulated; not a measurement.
{"property": "core-level binding energies and their shifts (XPS)", "surface": "bare Rh(111)", "species": "F (fluorine atom), adsorbed whole. It is bonded to 3 Rh of the surface, in a hollow with no atom of the next layer beneath it.", "structure_from": "r²SCAN+rVV10 in our DFT code relaxed it, after a search with a learned potential. It's the lowest structure found in which the adsorbate stays whole, and its reactions, which may lead lower, weren't searched for. In that functional it lies at -3.74 eV from the clean slab and the free adsorbate.", "series": ["Core levels after adsorption of single atoms on bare Rh(111), changing the element", "Core levels after adsorption of the radicals CH3, NH2, OH and F on bare Rh(111), changing the element", "Core levels after adsorption of F on the close-packed faces of bare metals, changing the metal"], "slab": "The slab was cut from the bulk crystal, with 4 atomic layers. The lowest 2 are held at the bulk's places. Here its cell has 64 Rh and F in all, on 0.99 nm², which makes 1.01 of the added species per nm².", "definition": "A binding energy is the energy that takes one electron out of that atom's core shell, with the other electrons relaxed and the nuclei held, as in the main line of an X-ray photoelectron spectrum (XPS). It counts from the Fermi level. For a shift from a gas, the clean face's work function is added. A shift is this line less the other, so that a positive one is a higher binding energy. Its initial-state part is the change in the depth of the shell's Kohn–Sham level without a hole, and its final-state part is the rest, which is negative where the hole is better screened. Satellites, multiplets and vibrations are left out.", "method": "Plane-wave PAW DFT in VASP 6.6.1, in r²SCAN, RPBE and PBEsol, all on that one structure, with a cutoff of 450 eV, real-space projectors, Gaussian smearing of 0.15 eV, a Γ-centred 3×3 mesh, and the Coulomb kernel cut off across the vacuum. The PAW files are Rh and F. Each energy is the difference of two self-consistent total energies, with and without the hole (ΔSCF). The hole is spherical and has no spin, and the rest of the core is frozen. The runs have no spin. The electron goes to the Fermi level. Our own classical correction, for a charge and its mirror image with the calculated dipole, takes out the repulsion of the hole's periodic images. Charges are Bader's, from critic2, and count the hole's own. They're only a rough guide to a shift, since a hole makes its atom's basin swell, and the border between two atoms of one element moves easily. So a species' gain of Bader electrons overstates what the hole draws from the slab, most of all where its atom is bonded to the surface. A bond here is a distance within about 0.4 Å of the sum of two covalent radii.", "scale": "The calculation gives only differences, so each functional is made to match one measured line of each element, which no shift depends on: F 1s at 694.31 eV in HF gas (as given by Beach, 1985); Rh 3d5/2 at 307.2 eV from the Fermi level in rhodium (as given by the X-Ray Data Booklet).", "known_errors": "Our lab check was on faces of metals, clean and with atoms or small molecules. r²SCAN missed 19 measured shifts of the substrate's own top atoms by 0.07 eV on average, or 20% of their mean size (RPBE by 0.06 eV and PBEsol by 0.06 eV), and by 0.1 at most, and had the right sign in 15 of the 15 of 0.2 eV or more. It missed 34 binding energies by 0.20 eV on average, or 0.05% (RPBE by 0.26 eV and PBEsol by 0.27 eV), and by 0.7 at most. In a change of those from one species or surface to another it missed by 0.29 eV, or 23% of the changes' mean size. That met our own marks. It had no case like this one, with such a species on this sort of substrate, so these values' errors may be larger. On the molecules by which we chose the PAW files, r²SCAN's shifts differed on average from those of all-electron PySCF, whose whole core relaxes, by 0.03 eV for F (3%; 8 molecules; 0.01 eV in the final-state part alone). No all-electron calculation has tested the frozen core of Rh. In tests on Al, Cu or Ru, a line moved by 0.02 eV on average and 0.07 at most with the holes twice as far apart, at the same coverage (6 holes, in PBEsol); by 0.01 eV on average and 0.02 at most with a finer k-mesh (6 holes, in PBEsol); by 0.04 eV on average and 0.14 at most with a cutoff of 600 eV and exact projectors (6 holes, in r²SCAN). At the top of a tall species the holes' distance moved one by 0.11 eV. No thicker slab of a metal was tested. No shift of a surface species from a free molecule was checked against measurements, and such a one also has the error of the face's vacuum level. The lines are for this coverage, and include the field of the species in the other cells. In three PBEsol tests outside metals, a quarter of the coverage moved a line by 0.14 to 0.37 eV, or 14 to 27% of the species' change to the vacuum level. A line also depends on its structure: bonds 0.02 Å shorter moved one molecule's Hf 4f by 0.22 eV.", "substrate": {"about": "Its own lines are of a hole in a supercell of 64 atoms of the bulk crystal, at the slab's calculated lattice. The scales' crystals have lattices of their own, so even a pure metal's line can differ a little from the one that sets its scale.", "binding_energy_eV": {"Rh 3d5/2": {"r²SCAN": 307.22, "RPBE": 307.22, "PBEsol": 307.22}}, "clean_face's_work_function_eV": {"r²SCAN": 5.14, "RPBE": 4.97, "PBEsol": 5.29}, "work_function_with_the_species_in_r²SCAN_eV": 5.32}, "lines": [{"line": "F 1s", "atom": "F1", "which_is": "F, bonded to 3 Rh of the surface", "atoms_like_it_with_itself": 1, "bond_lengths_ang": {"surface Rh": [2.21, 2.22, 2.22]}, "height_over_the_clean_face's_outermost_heavy_atom_ang": 1.6, "binding_energy_eV": {"r²SCAN": 682.73, "RPBE": 682.77, "PBEsol": 682.88}, "shifts": [{"from": "free HF's F bonded to H", "eV": {"r²SCAN": -6.44, "RPBE": -6.57, "PBEsol": -6.14}, "initial-state_part_in_r²SCAN_eV": -0.21, "final-state_part_in_r²SCAN_eV": -6.23}], "in_r²SCAN": {"bader_charge_without_and_with_the_hole_e": [-0.63, -0.05], "species'_gain_of_bader_electrons_with_the_hole": 0.42, "correction_for_the_hole's_images_already_included_eV": -0.01}}, {"line": "Rh 3d5/2", "atom": "Rh2", "which_is": "surface Rh bonded to 9 Rh, and to F of the species", "atoms_like_it_with_itself": 3, "bond_lengths_ang": {"Rh": "2.60 to 2.74", "species F": [2.21]}, "height_over_the_clean_face's_outermost_heavy_atom_ang": 0.0, "binding_energy_eV": {"r²SCAN": 306.84, "RPBE": 306.83, "PBEsol": 306.84}, "shifts": [{"from": "the substrate's own line", "eV": {"r²SCAN": -0.38, "RPBE": -0.39, "PBEsol": -0.38}, "initial-state_part_in_r²SCAN_eV": -0.39, "final-state_part_in_r²SCAN_eV": 0.01}], "in_r²SCAN": {"bader_charge_without_and_with_the_hole_e": [0.13, 0.0], "correction_for_the_hole's_images_already_included_eV": 0.0}}], "agreement_of_the_functionals": {"shifts_whose_sign_they_agree_on": 2, "shifts_whose_sign_they_disagree_on": 0, "their_mean_span": "0.22 eV, or 7% of the shifts' mean size"}, "clean_face's_top_atoms'_binding_energies_in_r²SCAN_eV": ["Rh bonded to 9 Rh, 0.0 Å deep: 306.79", "Rh bonded to 12 Rh, 2.2 Å deep: 307.41"], "structure": {"about": "In Å, with z along the outward normal. The atoms with lines are numbered, and the rest of the species and the slab's nearest atoms follow.", "cell_ang": [[10.714, 0.0, 0.0], [-5.357, 9.279, 0.0], [0.0, 0.0, 19.0]], "atoms": ["F1 0.00 0.00 0.00", "Rh2 -1.36 0.79 -1.55", "Rh 0.01 -1.59 -1.56", "Rh 1.38 0.78 -1.56", "Rh -2.64 1.52 -3.69", "Rh -2.67 3.10 -1.57", "Rh -4.02 0.77 -1.57", "Rh -1.32 -0.78 -3.74", "Rh 0.01 1.54 -3.74", "Rh 0.01 3.12 -1.58", "Rh -2.69 -1.57 -1.58", "Rh 2.72 -1.57 -1.58"]}, "run_times": ["the ground state of a slab in VASP, in PBEsol and then RPBE and then r²SCAN (65 atoms): 1,804 s on 16 vCPUs (AMD EPYC).", "a core hole of a slab in VASP, in PBEsol and then RPBE and then r²SCAN, 2 runs (65 atoms): 1,485 to 1,744 s each on 16 vCPUs (Intel Xeon)."]}